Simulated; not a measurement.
{"property": "binding of a point defect to a dislocation", "host": "BAs", "host_structure": "zinc-blende", "dislocation": "30° Shockley partial", "burgers_vector": "1/6⟨112⟩, 1.95 Å long", "line": "⟨110⟩", "glide_plane": "{111}", "core": "As core", "form": "glide set, with its core atoms paired along the line", "defect": "B in place of As", "series": ["Substitutes for As, and its vacancy, at the 30° Shockley partial (As core) in BAs, by defect", "B in place of As at the dislocations of BAs, by dislocation"], "definition": "The defect's energy in the perfect crystal less that at its best place found at the core, each over the same cell without it, so that a positive value means attraction. The defect is defined by the atoms added and removed, and may take any shape. The main value has the Fermi level at the middle of each method's own gap, and on each side the charge that HSE06 makes stable there, among those found. The cores' own bands keep their filling.", "cell": "A periodic cell of 576 atoms, 13.5 Å long along the line, has two straight dislocations of opposite sign, joined by a ribbon of intrinsic stacking fault. Each lies 16 Å from the nearest other, and the cell was strained to cancel its mean stress, except along the line. The two cores are chemically unlike, and can carry opposite charges, which shifts each one's electrostatic potential. One dislocation takes the defect.", "method": "Plane-wave PAW DFT in our DFT code, at 0 K, with no vibrations or spin–orbit coupling. Every run has a cutoff of 330 eV (the middle of its fade, and below the program's default for many elements), with our DFT code's larger frozen core for As, and Gaussian smearing of 0.01 eV. r²SCAN relaxed the structures, at its own lattice. The values in HSE06 and a dielectric-dependent r²SCAN hybrid (10.7% exact exchange, which is 1/ε∞ in r²SCAN) are single points on those. Each supercell's energy follows our DFT code's search for lower electronic states, magnetic ones included. The reference is a perfect supercell of 576 atoms with the same length along the line. Forces are under 0.02 eV/Å, at the k-point (¼, ¼, ¼). Charged cells have Kumagai and Oba's correction, with r²SCAN's static permittivity (a mean of 9.4), and the two cells are aligned by the potential at the atoms farthest from the cores. A charge counts only where our own test finds its carriers bound to the defect, and not spread through the cell or along a core. A carrier that only a hybrid's own relaxation would trap is missed.", "search": "At the core the learned potential PET-MAD made 62 relaxations, from unlike sites and from random leaps. At each charge of the main search another learned potential relaxed 40 starts. DFT relaxed 15 structures: the lowest of those and some sites picked for their strain or bonding, and at other charges its own lowest and some with a bond opened. The perfect crystal was searched likewise, with 12 in DFT.", "known_errors": "This kind of calculation missed its small check against measurements. In Si, r²SCAN binds neutral O 44% and neutral B 90% more strongly than measured, and neutral Au 53% more weakly, though measurements average over sites. A weaker check of sites, mostly against images of nitride alloys, passed with 9 of 10: in eight cases in GaN, AlN and diamond (four from one experiment) r²SCAN puts the solute on the observed side of the core, as its size alone would, and in GaN it picks the dislocation that gathers more Al, but not the one that gathers more Mg. Binding energies in other hosts, and the charge levels, are unchecked. In 15 repeats, a cell with 1.8 times the atoms changed r²SCAN's binding by 0.025 eV (3%) on average, and by up to 0.08 eV (20%) for a charged dopant in GaAs. In 5, a longer line changed it by 0.016 eV (1%) on average. In 29 random cases, two searches from different seeds, one twice as wide and neither with exchanges of atoms, gave main values within 0.05 eV in 25. For a vacancy and an interstitial in SiC they differed by 0.6 and 0.7 eV (19 and 66%). In 6 cases the energy at some charge differed by over 0.1 eV, so the other charges and the levels are less sure. On 67 bindings in 14 semiconductors, r²SCAN in VASP differed by 0.024 eV (2%) on average, and at most by 0.18 eV (43%), for Cu in InP. That leaves out five in which VASP ended in another spin state, and those in which it gave no value. In 58 tests of r²SCAN, PBEsol and RPBE on small cells, these settings gave forces within 0.5% of those at 600 eV with the default cores.", "doubts": ["A charged defect's binding here includes the electrostatic potential of a charged line, which depends on the distance to the other core, and in a real crystal on its screening.", "Some of these results are doubtful; see the notes after them."], "charge": {"at_the_core": -2, "in_the_perfect_crystal": -2}, "binding_energy_eV": {"r²SCAN": 1.48, "HSE06": 1.57, "dielectric-dependent r²SCAN hybrid": 1.56}, "agreement": "All find attraction. They span 0.09 eV, or 6% of their mean size.", "by_charge": {"+2": {"r²SCAN at the core": "not calculated", "r²SCAN in the perfect crystal": "leaves holes in a band"}, "+1": {"r²SCAN at the core": "not calculated", "r²SCAN in the perfect crystal": "leaves holes in a band"}, "0": {"r²SCAN at the core": "leaves holes in a band", "r²SCAN in the perfect crystal": "4 B at 1.78–1.96 Å, 0.0 μB"}, "−1": {"r²SCAN at the core": "leaves holes in a band", "r²SCAN in the perfect crystal": "4 B at 1.79–1.91 Å, 1.0 μB"}, "−2": {"r²SCAN at the core": "3 B + 1 As at 1.74–2.59 Å, 0.0 μB", "r²SCAN in the perfect crystal": "4 B at 1.81 Å, 0.0 μB", "binding_eV": {"r²SCAN": 1.48, "HSE06": 1.57}}}, "charge_levels": {"about": "Transitions between the charges that count, in eV above the perfect crystal's valence edge, so with no shallow, hydrogen-like ones. HSE06 has only the charges that r²SCAN makes stable, or nearly so, in or near its gap, at the core or in the crystal. The core's are given only within the window in which the clean core stays neutral, as judged by the clean array's bands and by opening a bond to trap two carriers.", "r²SCAN": {"crystal's_gap": 1.4, "in_the_perfect_crystal": {"0/−1": 0.14, "−1/−2": 0.35}, "window": [0.11, 0.7], "at_the_core": "none found", "binding_eV_with_the_Fermi_level_at_the_window's_ends": [1.21, 1.48]}, "HSE06": {"crystal's_gap": 1.84, "in_the_perfect_crystal": {"0/−1": 0.17, "−1/−2": 0.46}, "window": [0.12, 1.16], "at_the_core": "none found", "binding_eV_with_the_Fermi_level_at_the_window's_ends": [1.17, 1.57]}}, "structures_in_r²SCAN": {"about": "Of the main states. Atoms are given in Å from the guest, with z along the line, and at the core y normal to {111}. The crystal's nearest neighbours are 2.07 Å apart. A Löwdin charge depends on its basis, and suits only a comparison of the two places.", "clean_core": {"period_ang": 6.77, "in_6.77_ang_of_line": {"rings_of_3_4_5_or_7_atoms": {"5": 3}, "atoms_without_their_four_usual_neighbours": {"As bonded to 1 As and 3 B": 2}}, "shortest_and_longest_bonds_ang": {"B–As": [2.01, 2.19], "As–As": [2.6, 2.6]}, "least_and_greatest_bond_angle_deg": [93, 125]}, "at_the_core": {"ang_from_the_core's_middle": 0.9, "side": "the extra half-plane's (compressed)", "clean_site's_Voronoi_volume_percent_over_the_crystal's": 12.8, "clean_site's_neighbours": {"As": 1, "B": 3}, "electron's_potential_energy_at_the_clean_site_over_the_far_atoms'_eV": -0.55, "nearest_atoms": "3 B + 1 As at 1.74–2.59 Å", "ang_off_its_site": 0.67, "host_atoms_that_moved_over_0.3_bonds": 3, "Lowdin_charge_e": -0.23, "moment_added_to_the_cell_muB": 0.0, "charge_correction_eV": 0.36, "atoms": ["B 0.00 0.00 0.00", "B -1.54 0.80 0.06", "B 0.00 -1.75 -0.22", "B 1.53 0.77 -0.52", "As 0.02 0.04 2.59", "As 2.79 0.20 1.09", "As -2.63 0.20 -1.66", "As 0.98 -2.64 1.34", "As -1.88 -2.57 -0.14", "As -2.76 0.22 1.68", "As -1.46 2.92 0.37", "As 0.95 -2.53 -1.97", "As 1.55 2.88 -0.90", "B 1.83 0.89 2.78", "As 2.72 0.20 -2.20", "B 0.03 -1.94 3.05", "B 2.88 -1.87 1.23"]}, "in_the_perfect_crystal": {"nearest_atoms": "4 B at 1.81 Å", "ang_off_its_site": 0.0, "host_atoms_that_moved_over_0.3_bonds": 0, "Lowdin_charge_e": -0.34, "moment_added_to_the_cell_muB": 0.0, "charge_correction_eV": 0.36, "atoms": ["B 0.00 0.00 0.00", "B 0.00 -1.81 0.00", "B 1.71 0.60 0.00", "B -0.85 0.60 -1.48", "B -0.85 0.60 1.48", "As 0.95 -2.71 -1.65", "As 2.87 0.01 -1.65", "As 1.92 2.70 0.00", "As -1.91 -2.71 0.00", "As 2.87 0.01 1.65", "As 0.95 -2.71 1.65", "As -2.87 0.01 -1.67", "As -0.96 2.70 -1.67", "As -2.87 0.01 1.67", "As -0.96 2.70 1.67", "As -0.01 0.01 -3.32", "As -0.01 0.01 3.32"]}}, "notes_on_the_results": {"doubts": ["Atoms over two bonds from the defect moved by up to 0.8 Å, so the core has shifted or been rebuilt, and the value holds for one defect in each 14 Å of line.", "In r²SCAN the clean cell would itself take up charge at that Fermi level, so the neutral line isn't the true reference there."]}, "run_times": ["r²SCAN relaxation of the host alone in the dipole's cell, with a search for lower electronic states, in our DFT code (576 atoms): 33 s on one H100.", "a search of a defect's sites and shapes, with the learned potential PET-MAD, 2 runs (576 atoms): 296 to 445 s each on 16 vCPUs (AMD EPYC 9755).", "r²SCAN relaxation of the defect in the dipole's cell, with a search for lower electronic states, in our DFT code, 15 runs (576 atoms): 21 to 54 s each on one H100.", "relaxations with a learned potential, and not DFT, 9 runs (576 atoms): 3 to 11 s each on one shared H100.", "r²SCAN relaxation of the host after the guest has left, in the dipole's cell, with a search for lower electronic states, in our DFT code (576 atoms): 22 s on one H100.", "HSE06 single point of the defect in the dipole's cell, with a search for lower electronic states, in our DFT code (576 atoms): 42 s on one H100.", "HSE06 single point of the host alone in the dipole's cell, with a search for lower electronic states, in our DFT code (576 atoms): 39 s on one H100.", "r²SCAN relaxation of carriers that the clean core traps, in the dipole's cell, with a search for lower electronic states, in our DFT code, 2 runs (576 atoms): 25 to 28 s each on one H100.", "HSE06 single point of carriers that the clean core traps, in the dipole's cell, with a search for lower electronic states, in our DFT code (576 atoms): 38 s on one H100.", "dielectric-dependent r²SCAN hybrid single point of the defect in the dipole's cell, with a search for lower electronic states, in our DFT code (576 atoms): 46 s on one H100.", "dielectric-dependent r²SCAN hybrid single point of the host alone in the dipole's cell, with a search for lower electronic states, in our DFT code (576 atoms): 48 s on one H100.", "r²SCAN relaxation of the host alone in the perfect supercell, with a search for lower electronic states, in our DFT code (576 atoms): 20 s on one H100.", "r²SCAN relaxation of the defect in the perfect supercell, with a search for lower electronic states, in our DFT code, 12 runs (576 atoms): 21 to 43 s each on one H100.", "HSE06 single point of the defect in the perfect supercell, with a search for lower electronic states, in our DFT code, 3 runs (576 atoms): 41 to 52 s each on one H100.", "HSE06 single point of the host alone in the perfect supercell, with a search for lower electronic states, in our DFT code (576 atoms): 38 s on one H100.", "dielectric-dependent r²SCAN hybrid single point of the defect in the perfect supercell, with a search for lower electronic states, in our DFT code (576 atoms): 48 s on one H100.", "dielectric-dependent r²SCAN hybrid single point of the host alone in the perfect supercell, with a search for lower electronic states, in our DFT code (576 atoms): 47 s on one H100."]}